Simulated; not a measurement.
{"formula": "Ra2ZnSb2", "space_group": "Ibam", "property": "Mössbauer parameters", "of": {"nucleus": "121Sb"}, "method": {"name": "r²SCAN+rVV10", "program": "dft", "known_error": "In our tests its isomer shifts missed 16 measured ones by 0.5 mm/s on average, and its quadrupole couplings missed 83 measured ones of various elements, three of them Sb's, by 10% in the median."}, "notes": ["The parameters are for atoms at rest. Velocities are for the γ ray of 37.13 keV. The coupling is eQVzz, for the ground level's tabulated quadrupole moment Q of −543 mb (Stone, IAEA, INDC(NDS)-0833, 2021).", "The isomer shift is against InSb, from the density at the nucleus by a straight line that is fitted to the measured shifts of 16 sites. In our tests that line put InSb itself at +0.47 mm/s, and not at zero. How well it ranks similar crystals hasn't been tested.", "Spin–orbit coupling is left out, which can move the gradients at and beside Sb. In our tests it moved some heavy elements' by next to nothing, and Bi's in Bi₂Se₃ by over half.", "The remaining notes are on the crystal's structure and ground state.", "Nearly all the compounds of Ra from which the hull is built are copies of like elements' compounds, so a missing competing phase is likelier than usual.", "Without spin–orbit coupling, a narrow gap in r²SCAN+rVV10 of a compound of Sb, Te, Hg or Tl can be too wide as well as too narrow.", "With spin–orbit coupling a gap in r²SCAN+rVV10 is usually too narrow, so it needn't be nearer the real one than the gap without."], "structure": {"cell": {"a": 7.376, "b": 14.512, "c": 7.09}, "sites": [["Ra", "8j", 0.2006, 0.3623, 0], ["Zn", "4a", 0, 0, 0.25], ["Sb", "8j", 0.1995, 0.1077, 0]], "relaxed_in": "r²SCAN+rVV10", "starting_structure": "a guess, made by putting other elements into another crystal's structure, with its cell estimated from like compounds, by learned potentials and a fit to DFT's volumes"}, "values": {"sites": {"Sb": {"isomer_shift_mm_per_s": 0.95, "quadrupole_coupling_mm_per_s": 6.22, "Vzz_1e21_V_per_m2": -14.2, "asymmetry": 0.09, "Vzz_axis": "at 89° to its shortest bond (to Zn)"}}}, "ground_state": {"method": "r²SCAN+rVV10", "program": "dft", "energy_above_hull_meV_per_atom": 0, "magnetic_order": "none"}, "notes_on_the_results": {"notes": ["By Löwdin's projections, Sb's valence shell holds 1.55 s and 4.10 p electrons, of which the p orbital along the axis of Vzz holds 1.42 electrons, and the two across it 1.34 each on average. These counts move charge from anions to cations, so they compare only between sites with like neighbours, and to about 0.03 electron. In our tests an imbalance of under 0.2 electron followed the gradient poorly. In a few test crystals an s electron was worth about −19 mm/s of shift, and a p electron +1."]}, "run_times": {"this_property": ["r²SCAN+rVV10 single point with electric field gradients (10 atoms, 120 k-points): 73 s on 4 vCPUs (Intel Xeon).", "r²SCAN+rVV10 single point (10 atoms, 120 k-points): 1.8 min on 4 vCPUs (Intel Xeon).", "Together these used 12 vCPU-minutes."]}}